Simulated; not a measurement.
{"formula": "Lu2Cu2O5", "space_group": "Pna2_1", "property": "dielectric response", "method": {"name": "r²SCAN finite displacements for the vibrations and the Born charges, by forces and Berry phases, and HSE06 perturbation theory for the electronic permittivity, at 0 K, in its magnetic order", "program": "dft", "known_error": "In our tests of this method on magnetic insulators in which HSE06 gave a value, most of them with a U, the electronic permittivity was typically 5% from the measured one (12 crystals, whose mean errors reached 10%), and the static one typically 7% (15, many measured at room temperature, whose mean errors reached 21%)."}, "notes": ["Perturbation theory here doesn't take r²SCAN with spin, so the electronic permittivity is HSE06's, on the same structure.", "The indices and the reflectance, at normal incidence, hold well below the gap and above the vibrations, and the polarisability is by Clausius and Mossotti's relation. A single permittivity is a mean over directions, and the single index and the reflectance follow from the mean electronic permittivity. The principal indices are listed lowest first, and the birefringence is their spread.", "Tensors have x along a and y in the plane of a and b, and a Born tensor is that of the atom at its site's listed position, with a row for each direction of the field. An element's sites are numbered in the structure's order.", "The listed frequencies are harmonic, at Γ and transverse, with each degenerate set given once. Stability away from Γ wasn't calculated.", "The static permittivity is for a cell that keeps its shape, so it leaves out any part from a piezoelectric strain.", "The remaining notes are on the crystal's structure and ground state.", "r²SCAN can choose the wrong magnetic order, or give one to a crystal that really has none."], "caution": "Some of these results are doubtful; see the notes after them.", "structure": {"cell": {"a": 10.689, "b": 3.404, "c": 12.34}, "sites": [["Lu", "4a", 0.0423, 0.2174, 0], ["Lu", "4a", 0.208, 0.2168, 0.3288], ["Cu", "4a", 0.0112, 0.3436, 0.7173], ["Cu", "4a", 0.2382, 0.1516, 0.612], ["O", "4a", 0.0712, 0.2806, 0.5665], ["O", "4a", 0.076, 0.724, 0.3572], ["O", "4a", 0.1248, 0.3255, 0.1645], ["O", "4a", 0.1782, 0.2139, 0.7633], ["O", "4a", 0.1743, 0.7193, 0.9723]], "relaxed_in": "r²SCAN", "starting_structure": "a measured one from the Crystallography Open Database"}, "values": {"static_permittivity": 12.1, "electronic_permittivity": 4.06, "ionic_permittivity": 8.06, "refractive_index": 2.01, "principal_refractive_indices": [1.951, 2.034, 2.055], "birefringence": 0.105, "reflectance_below_the_gap": 0.113, "electronic_polarisability_Å3_per_formula_unit": 13.5, "static_permittivity_tensor": [[11.0, 0, 0], [0, 12.5, 0], [0, 0, 12.8]], "electronic_permittivity_tensor": [[4.22, 0, 0], [0, 3.8, 0], [0, 0, 4.14]], "born_charges_e": [{"site": "Lu1", "mean": 3.9, "tensor": [[3.61, 0, 0.23], [0.21, 4.08, 0.35], [0.23, -0.03, 3.99]]}, {"site": "Lu2", "mean": 3.9, "tensor": [[3.61, -0.02, 0.24], [-0.18, 4.1, -0.34], [0.25, -0.07, 3.99]]}, {"site": "Cu1", "mean": 1.68, "tensor": [[2.21, -0.44, -0.25], [-0.28, 0.99, -0.1], [-0.19, -0.15, 1.83]]}, {"site": "Cu2", "mean": 1.67, "tensor": [[2.22, -0.43, -0.25], [-0.28, 0.97, -0.1], [-0.2, -0.15, 1.82]]}, {"site": "O1", "mean": -2.14, "tensor": [[-2.45, 0.23, -0.18], [0.04, -1.99, 0], [-0.32, -0.1, -2.0]]}, {"site": "O2", "mean": -2.41, "tensor": [[-2.31, -0.09, 0.3], [-0.15, -2.12, 0.05], [0.39, -0.2, -2.78]]}, {"site": "O3", "mean": -2.04, "tensor": [[-2.14, 0, -0.3], [0.01, -1.91, 0], [-0.16, 0, -2.06]]}, {"site": "O4", "mean": -2.15, "tensor": [[-2.45, 0.24, -0.18], [0.04, -2.0, -0.01], [-0.31, -0.05, -2.01]]}, {"site": "O5", "mean": -2.41, "tensor": [[-2.31, 0.1, 0.3], [0.03, -2.12, 0.01], [0.4, 0.11, -2.79]]}], "infrared_active_frequencies_cm-1": [60, 61, 65, 72, 72, 75, 80, 84, 89, 112, 112, 119, 119, 121, 123, 124, 131, 132, 134, 150, 151, 163, 176, 191, 192, 193, 199, 206, 211, 215, 249, 249, 258, 293, 296, 301, 302, 309, 311, 318, 324, 326, 330, 356, 358, 360, 361, 362, 363, 373, 376, 386, 396, 398, 415, 417, 422, 425, 441, 446, 456, 479, 487, 496, 511, 522, 527, 527, 536, 548, 553, 592, 599, 612, 621, 630, 634, 638], "permittivity_that_each_adds": [0.11, 0.0, 0.25, 0.01, 0.03, 0.0, 0.06, 0.16, 0.02, 0.1, 0.0, 0.0, 0.0, 0.01, 0.0, 0.0, 0.37, 0.0, 0.0, 0.0, 0.0, 0.4, 0.14, 0.71, 0.06, 0.0, 0.06, 0.0, 0.0, 0.35, 0.02, 0.0, 0.0, 0.09, 0.0, 0.0, 0.05, 1.29, 0.39, 0.04, 0.08, 0.09, 0.0, 0.05, 0.02, 0.02, 0.01, 0.02, 0.01, 0.09, 0.06, 0.16, 0.87, 0.02, 0.0, 0.01, 1.14, 0.01, 0.0, 0.43, 0.0, 0.0, 0.1, 0.0, 0.01, 0.0, 0.01, 0.0, 0.0, 0.0, 0.04, 0.0, 0.0, 0.03, 0.0, 0.01, 0.0, 0.0], "other_optical_frequencies_cm-1": [56, 63, 76, 87, 112, 120, 131, 150, 175, 192, 216, 248, 295, 317, 325, 346, 363, 372, 379, 425, 441, 496, 511, 526, 549, 631, 637], "highest_polar_longitudinal_frequency_cm-1": 648}, "ground_state": {"method": "r²SCAN", "program": "dft", "energy_above_hull_meV_per_atom": 33, "magnetic_order": "antiferromagnetic"}, "notes_on_the_results": {"notes": ["Of the 8.06 that the ions add to the mean permittivity, 1.29 comes from the vibration at 309 cm⁻¹ (kinetic energy 84% O and 12% Cu), 1.14 from that at 422 cm⁻¹ (77% O and 21% Cu) and 0.87 from that at 396 cm⁻¹ (79% O and 21% Cu). The lowest vibration that adds 0.1 or more is at 60 cm⁻¹ (77% Lu, 12% O and 11% Cu), and adds 0.11. The polar vibrations' mean frequency, weighted by what each adds and taken over inverse squares, is 178 cm⁻¹.", "The lowest optical vibration's kinetic energy is 84% Lu, and the highest one's 96% O.", "Where the gap without exact exchange is narrow or closed, as it is here, HSE06's electronic permittivity can be far off.", "For comparison, the crystal was relaxed again and calculated wholly in PBEsol, with a U of 7 eV on Cu. Its volume there is 0.7% smaller. That gives a mean electronic permittivity of 5.17 and a static one of 13.7, with the lowest vibration at 55 cm⁻¹. That relaxation, and any run in PBEsol with phonons or Berry phases, count in this record's times, but not in its values.", "The remaining notes are on the crystal's structure and ground state.", "Without a U, the gap in r²SCAN of a compound with moments on an open d shell can be several times too narrow."]}, "run_times": {"this_property": ["r²SCAN finite-difference Γ-point phonons with their ground state (36 atoms, 81 k-points, spin-polarised): 5.1 h on 16 vCPUs (AMD EPYC).", "r²SCAN single point with Berry-phase polarisation, 55 runs (36 atoms, 132 k-points, spin-polarised): 11 to 31 min each on 16 vCPUs (AMD EPYC), summing to 18 h.", "HSE06 single point (36 atoms, 20 k-points, spin-polarised): 4.5 min on 16 vCPUs (AMD EPYC).", "HSE06 DFPT permittivity and Born charges with their ground state (36 atoms, 20 k-points, spin-polarised): 90 min on 32 vCPUs (AMD EPYC).", "PBEsol+U single point, 2 runs (36 atoms, 24 k-points, spin-polarised): 64 to 89 s each on 4 vCPUs (AMD EPYC).", "PBEsol+U single point (36 atoms, 108 k-points, spin-polarised): 86 s on 16 vCPUs (AMD EPYC).", "PBEsol+U search for the lowest filling of the orbitals (36 atoms, 6 k-points, spin-polarised, light settings): 74 s on 4 vCPUs (AMD EPYC).", "PBEsol+U relaxation (36 atoms, 24 k-points, spin-polarised, 6 steps): 56 s on 16 vCPUs (AMD EPYC).", "PBEsol+U single point with band energies, 3 runs (36 atoms, 108 k-points, spin-polarised): from 99 s (bands at 31 k-points) to 3.3 min (bands at 58 k-points) on 16 vCPUs (AMD EPYC), summing to 6.8 min.", "PBEsol+U DFPT Γ-point phonons, permittivity and Born charges with their ground state (36 atoms, 40 k-points, 160-point k-mesh for the field's response in a reduced basis, spin-polarised): 2.8 h on 32 vCPUs (AMD EPYC).", "Together these used 512 vCPU-hours."]}}